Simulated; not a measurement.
{"formula": "C14H10N2O4W", "space_group": "C2/c", "property": "Bader charges", "method": {"name": "r²SCAN+rVV10, with Bader's analysis of the density", "program": "our DFT code", "known_error": "In our tests on over 100 crystals, our DFT code's and VASP's mean charges of an element differed by 0.01 e in the median, and by about 0.3 e at most, in perchlorates, where our DFT code's match a calculation with all the electrons."}, "notes": ["Sites are numbered by element in the order of the structure's list, and are given only where an element's atoms differ by 0.05 e or more.", "A Bader charge is not an oxidation state: in a salt it's usually smaller, and in an alloy it also counts how the atoms share the space.", "Our own script averages the atoms' charges, and gives any maximum of the density on a bond between two like atoms of a non-metal or metalloid to those atoms.", "The values leave out spin–orbit coupling.", "The remaining notes are on the crystal's structure and ground state.", "In a crystal of molecules, the gap in r²SCAN+rVV10 was typically 35 to 45% narrower than by G₀W₀ in our tests."], "values": {"mean_charges_e": {"N": -1.36, "H": 0.08, "W": 1.7, "C": 0.36, "O": -1.23}, "charges_of_unlike_sites_e": {"C1": 0.51, "C2": 0.0, "C3": 0.73, "C4": 0.01, "C5": -0.01, "C6": 0.51, "C7": 0.81}, "mean_basin_volumes_Å3": {"N": 12.5, "H": 6.2, "W": 13.1, "C": 11.0, "O": 19.6}}, "structure": {"cell": {"a": 7.317, "b": 14.451, "c": 12.819, "beta": 90.48}, "sites": [["N", "8f", 0.1496, 0.2474, 0.3319], ["H", "8f", 0.0757, 0.1951, 0.908], ["H", "8f", 0.0727, 0.4559, 0.4384], ["H", "8f", 0.0839, 0.3263, 0.1479], ["H", "8f", 0.0882, 0.0525, 0.5334], ["H", "8f", 0.1032, 0.3209, 0.6757], ["W", "4e", 0, 0.1305, 0.25], ["C", "8f", 0.0622, 0.3237, 0.3653], ["C", "8f", 0.0702, 0.1876, 0.6032], ["C", "8f", 0.1476, 0.0339, 0.3166], ["C", "8f", 0.1511, 0.3965, 0.4139], ["C", "8f", 0.1615, 0.1086, 0.5706], ["C", "8f", 0.1689, 0.2576, 0.6507], ["C", "8f", 0.182, 0.1285, 0.1319], ["O", "8f", 0.2121, 0.3756, 0.9344], ["O", "8f", 0.2394, 0.0237, 0.8537]], "relaxed_in": "r²SCAN+rVV10", "starting_structure": "a measured one from the Crystallography Open Database"}, "ground_state": {"method": "r²SCAN+rVV10", "program": "our DFT code", "energy_above_hull_meV_per_atom": 323, "magnetic_order": "none"}, "notes_on_the_results": {"notes": ["The remaining notes are on the crystal's structure and ground state.", "Its volume ends 7% smaller than in the measured structure from which it began. The calculation leaves out thermal and zero-point expansion."]}, "run_times": {"this_property": ["Our DFT code, r²SCAN+rVV10 single point with Bader charges (62 atoms, 60 k-points): 50 s on 16 vCPUs (Intel Xeon)."]}}